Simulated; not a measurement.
{"kind": "a ferroelectric domain wall's energy and its barrier to moving", "material": "BeO", "phase": "wurtzite (P6₃mc), whose non-polar parent has flat hexagonal layers. That phase is assumed, and needn't be the stable one, nor switch in practice", "condition": "a bulk crystal strained across its polar axis, by −2% in both directions, with c relaxed, as in a film", "wall": "180° wall on (21-30), an IDB* with a kink every 2½ cells, whose step moves those kinks", "method": "Plane-wave PAW DFT at 0 K, with no applied field and no zero-point energy, in our DFT code, whose builds are named with the runs below. The main method is r²SCAN+rVV10, on whose forces the structures were relaxed. The periodic cell has 108 sites and two walls, and is 23 Å long. Its first two vectors are the single domain's, and its third was free, under that domain's own stress, so that the energies are enthalpies. The two domains were joined at a plane and relaxed, from 3 starts. The learned potential PET-MAD then relaxed 15 shaken or shifted copies of one wall, and DFT tried 1 of the other forms that it found. The step is a climbing elastic band of 7 images, on which one wall moves by 0.86 Å to its next like place, everywhere at once. PET-MAD relaxed 4 starting paths, and DFT 2 of them, with steps that the potential proposed. All that was done again in r²SCAN and PBEsol, each from its own relaxed crystal. The values in LDA and HSE06 are single points on the main method's structures, stretched to each one's own lattice, which tend to agree better than separate relaxations would. Our DFT code's energies are on a 4×3×1 k-mesh through Γ, where the relaxations had it shifted, at a cutoff of 540 eV (510 in HSE06). Its search for lower electronic states was on for each of those points, which were closed shells, without spin. A real wall moves far more easily, by small nuclei and with the help of heat.", "numerical_checks": "In a few early wurtzites and PbTiO₃, VASP's wall energies and barriers on the same structures lay within 3% of these. In 19 walls a search three times as wide changed no energy by over 0.1%, and lowered no barrier by over 3.4 mJ/m² (7%). In short cells of 17 wurtzites and PbTiO₃ the RPA's wall energies lay 3 to 14% over r²SCAN's, and its barriers within 9%. In AgI, CuI and CuBr its energies were 25 to 290% higher, and its barriers up to 41%. In nine fluorites its energies lay within 3%, but for the Pbca wall's, which were about 10 mJ/m² (35 to 71%) lower, and its barriers were up to 54% higher. In longer cells GaN's values moved by under 1%, and the energy and barrier of PbTiO₃'s 90° wall by 1.5 and 11%.", "series": ["The 180° wall on (21-30), an IDB* with a kink every 2½ cells, whose step moves those kinks, in bulk BeO that is strained across its polar axis, changing the biaxial strain"], "lab_check": "No measured barrier or binding energy was found, nor any directly measured wall energy, so those are unchecked. The main method met five of six marks on walls' structure and gap, which were set beforehand. At GaN's (10-10) wall one domain's Ga layers lie 7.5 pm along c from the other's N layers, against a measured 8 ± 1 (7% less), and the wall expands by 4.7 pm, against 0 ± 4, which is the miss (1.7% of the planes' spacing; Labat et al., doi:10.1021/acsnano.5b03857). That plane is lower than (11-20), as is seen. The gap there is unchanged within 0.4%, where luminescence suggests a fall of 0.55% (arXiv:1607.04036). That met its mark only barely, so small changes of a gap shouldn't be trusted. In GaN with 31% Sc, the steps between facing columns are 2% larger for the metals, and 15% smaller for N, than those imaged in a film that its authors modelled at that share (arXiv:2312.08645).", "wall_energy_mJ_per_m2": {"r²SCAN+rVV10": 282.2, "r²SCAN": 263.6, "PBEsol": 276.1, "LDA": 309.2, "HSE06": 254.8}, "barrier_to_one_step_mJ_per_m2": {"r²SCAN+rVV10": 221.4, "r²SCAN": 218.3, "PBEsol": 211.4, "LDA": 231.7, "HSE06": 219.5}, "agreement": "The methods agree on the sign of the wall's energy, and span 18% of the largest value. The methods agree on the sign of the barrier, and span 9% of the largest value.", "frame": "The wall lies in the xy plane, with the domain A above it and B below, and a step moves it upwards, so that B grows. From the non-polar parent, A's cations are shifted against its anions towards +x, and B's towards −x, and at a 90° wall both towards +z as well. A row is a line of atoms along x.", "in_r²SCAN+rVV10": {"single_domain": {"lattice_Å": {"a": 2.633, "c": 4.394}, "tensile_stress_GPa": {"a": -12.3, "c": 0.0}, "change_of_polarisation_as_the_wall_passes_by_Berry_phases_µC_per_cm2": 261.2}, "expansion_across_the_wall_pm": 2, "offset_of_A's_cation_lattice_from_B's_along_x_and_y_pm": [72, 0], "rows_across_the_wall": {"columns": "element, height above the wall (Å), shift along x (Å) from the middle of its three anions in the basal plane and the two along c", "rows": ["Be -5.5 -0.550", "Be -4.9 -0.550", "Be -4.6 -0.550", "Be -4.0 -0.548", "Be -3.7 -0.552", "Be -3.2 -0.550", "Be -2.9 -0.553", "Be -2.3 -0.553", "Be -2.0 -0.556", "Be -1.4 -0.557", "Be -1.1 -0.466", "Be -0.6 -0.469", "Be -0.3 -0.470", "Be 0.3 0.470", "Be 0.6 0.469", "Be 1.1 0.466", "Be 1.4 0.557", "Be 2.0 0.556", "Be 2.3 0.553", "Be 2.9 0.553", "Be 3.2 0.550", "Be 3.7 0.552", "Be 4.0 0.548", "Be 4.6 0.550", "Be 4.9 0.550", "Be 5.5 0.550", "Be 5.7 0.550"]}, "bonds_and_charges": {"about": "An ion's neighbours are the counter-ions within 1.27 times the mean of its three shortest bonds.", "in_a_domain": {"Be": {"ions_by_number_of_neighbours": {"4": 2}, "shortest_mean_longest_bond_Å": [1.617, 1.624, 1.647], "least_and_most_Bader_charge": [1.75, 1.75]}, "O": {"least_and_most_Bader_charge": [-1.75, -1.75]}}, "within_2.9_Å_of_the_wall": {"Be": {"ions_by_number_of_neighbours": {"4": 14}, "shortest_mean_longest_bond_Å": [1.582, 1.617, 1.659], "least_and_most_Bader_charge": [1.75, 1.76]}, "O": {"least_and_most_Bader_charge": [-1.76, -1.75]}}, "the_same_at_the_top_of_the_step": {"Be": {"ions_by_number_of_neighbours": {"3": 1, "4": 13}, "shortest_mean_longest_bond_Å": [1.553, 1.614, 1.704], "least_and_most_Bader_charge": [1.75, 1.76]}, "O": {"least_and_most_Bader_charge": [-1.76, -1.74]}}}, "step": {"wall's_area_in_the_cell_Å2": 30.6, "images'_energies_meV": [0, 160, 369, 423, 340, 423, 371, 160, 0], "share_of_the_step's_dipole_by_formal_charges": [0.0, 0.11, 0.24, 0.33, 0.5, 0.67, 0.76, 0.89, 1.0], "furthest_move": "Be, by 0.70 Å", "order": "The cell's 2 moving rows go one after another.", "field_that_would_tilt_every_image_below_the_start_to_first_order_MV_per_cm": 36.0}}, "in_r²SCAN": {"lattice_Å": {"a": 2.637, "c": 4.4}, "tensile_stress_GPa": {"a": -12.1, "c": 0.0}, "change_of_polarisation_as_the_wall_passes_by_Berry_phases_µC_per_cm2": 260.1}, "in_PBEsol": {"lattice_Å": {"a": 2.638, "c": 4.403}, "tensile_stress_GPa": {"a": -11.5, "c": 0.0}, "change_of_polarisation_as_the_wall_passes_by_Berry_phases_µC_per_cm2": 260.5}, "band_edges": {"about": "On the k-mesh, with the potentials lined up in the middles of the domains.", "r²SCAN+rVV10": {"gap_of_a_single_domain_eV": 8.838, "gap_of_the_cell_with_walls_eV": 8.849, "shifts_of_its_valence_and_conduction_edges_eV": [-0.02, 0.0]}, "HSE06": {"gap_of_a_single_domain_eV": 9.955, "gap_of_the_cell_with_walls_eV": 9.972, "shifts_of_its_valence_and_conduction_edges_eV": [-0.02, 0.0]}}, "structure_in_r²SCAN+rVV10": {"about": "The atoms within 5.5 Å of the plane where the domains were joined, in Å.", "cell": [[4.394, 0.0, 0.0], [0.0, 6.967, 0.0], [0.0, 2.486, 23.315]], "atoms": ["Be 1.756 -0.497 -5.469", "O 0.109 -0.498 -5.469", "Be -0.441 2.488 -4.894", "O 2.306 2.488 -4.894", "Be 1.756 3.981 -4.608", "O 0.109 3.981 -4.608", "Be -0.440 -0.001 -4.030", "O 2.306 0.000 -4.030", "Be 1.755 1.494 -3.748", "O 0.109 1.494 -3.747", "Be -0.441 4.478 -3.172", "O 2.306 4.478 -3.171", "Be 1.754 5.969 -2.885", "O 0.108 5.969 -2.883", "Be -0.442 1.989 -2.304", "O 2.311 1.993 -2.307", "Be 1.753 3.480 -2.017", "O 0.114 3.478 -2.020", "Be -0.447 6.474 -1.436", "O 2.313 6.472 -1.442", "Be 1.764 0.985 -1.194", "O 0.105 0.985 -1.187", "Be -0.436 4.008 -0.610", "O 2.305 4.000 -0.605", "Be 1.762 5.459 -0.325", "O 0.109 5.466 -0.320", "Be 0.271 1.507 0.326", "O 1.924 1.501 0.321", "Be 2.469 2.959 0.610", "O -0.272 2.967 0.606", "Be 0.269 5.982 1.195", "O 1.928 5.981 1.187", "Be 2.480 0.492 1.437", "O -0.280 0.495 1.443", "Be 0.280 3.486 2.018", "O 1.919 3.489 2.021", "Be 2.475 4.978 2.305", "O -0.278 4.974 2.308", "Be 0.279 0.998 2.886", "O 1.925 0.997 2.884", "Be 2.474 2.488 3.173", "O -0.273 2.489 3.172", "Be 0.278 5.472 3.749", "O 1.924 5.473 3.748", "Be 2.473 6.967 4.032", "O -0.273 6.966 4.031", "Be 0.277 2.985 4.608", "O 1.924 2.986 4.608", "Be 2.474 4.479 4.896", "O -0.273 4.478 4.896", "Be 0.277 7.464 5.470", "O 1.924 7.464 5.470"]}, "run_times": ["r²SCAN+rVV10 relaxation of the unit cell in our DFT code, with starts or steps proposed by the learned potential PET-MAD, and its Berry phases, 2 runs (4 atoms): 25 to 26 s each on 8 vCPUs (AMD EPYC).", "r²SCAN+rVV10 relaxations and elastic bands of a clean wall in our DFT code, with starts or steps proposed by the learned potential PET-MAD (108 atoms): 550 s on 16 vCPUs (AMD EPYC).", "r²SCAN+rVV10 single points in our DFT code, with a search for lower electronic states (108 atoms): 85 s on 16 vCPUs (AMD EPYC).", "LDA relaxation of the unit cell in our DFT code, with starts or steps proposed by the learned potential PET-MAD, and its Berry phases, 2 runs (4 atoms): 25 to 32 s each on 8 vCPUs (AMD EPYC).", "LDA single points in our DFT code, with a search for lower electronic states (108 atoms): 19 s on 16 vCPUs (AMD EPYC).", "HSE06 relaxation of the unit cell in our DFT code, with starts or steps proposed by the learned potential PET-MAD, 2 runs (4 atoms): 17 to 20 s each on 8 vCPUs (AMD EPYC).", "HSE06 single points in our DFT code, with a search for lower electronic states (108 atoms): 24 s on one H200.", "r²SCAN relaxation of the unit cell in our DFT code, with starts or steps proposed by the learned potential PET-MAD, and its Berry phases, 2 runs (4 atoms): 28 to 42 s each on 8 vCPUs (AMD EPYC).", "r²SCAN relaxations and elastic bands of a clean wall in our DFT code, with starts or steps proposed by the learned potential PET-MAD (108 atoms): 841 s on 16 vCPUs (AMD EPYC).", "r²SCAN single points in our DFT code, with a search for lower electronic states (108 atoms): 52 s on 16 vCPUs (Intel Xeon).", "PBEsol relaxation of the unit cell in our DFT code, with starts or steps proposed by the learned potential PET-MAD, and its Berry phases, 2 runs (4 atoms): 18 to 27 s each on 8 vCPUs (AMD EPYC).", "PBEsol relaxations and elastic bands of a clean wall in our DFT code, with starts or steps proposed by the learned potential PET-MAD (108 atoms): 791 s on 16 vCPUs (AMD EPYC).", "PBEsol single points in our DFT code, with a search for lower electronic states (108 atoms): 23 s on 16 vCPUs (AMD EPYC)."]}